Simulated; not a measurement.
{"formula": "Cr2CoIr5", "space_group": "Amm2", "property": "relaxed structure and formation energy", "method": {"name": "r²SCAN", "program": "dft", "known_error": "On magnetic metals in our tests, it missed measured formation enthalpies by 0.08 eV per atom and volumes by 2% on average. Its competing phases and elements may have used any of our builds. Put on one zero, their energies agreed within 0.13 meV per atom in nine of ten, but about one magnetic run in fifty ended in another state."}, "notes": ["A learned potential took the relaxation's first steps, and DFT finished it. No distortion of lower symmetry was looked for, except any that an order of spins or orbitals brings, so the crystal may be unstable against one.", "The values with spin–orbit coupling rest on a further run, with no atom moved and the spins started along c. All the others leave it out.", "The hull is built from a list of measured and predicted phases of these elements, in the same method. Most of those were relaxed by a learned potential and then loosely by DFT, which in a few left the potential's cell as it was.", "In our tests the cohesive energies of 22 transition metals missed by 0.4 eV per atom on average, and a compound carries its elements' errors in proportion.", "The states at the Fermi level are averaged over about 0.1 eV.", "A label such as Cr1 counts that element's sites, in the structure's order.", "The formation energy is relative to antiferromagnetic bcc Cr, ferromagnetic fcc Co (lower in r²SCAN than its usual form) and fcc Ir.", "Our list of phases has no other structure of this formula, so none was compared.", "r²SCAN puts the magnetic metals Cr, Fe and Co too low in energy beside many of their compounds, so one that has been made can seem unstable, most of all where that element is among its competing phases. In our tests, the formation energies of CoSb, Co₂P, Zr₂Co, HfCo₂, FeGe, FeSi and Cr₃Si lay about 0.1 to 0.2 eV per atom above measured ones, but those of Pt's alloys with Cr or Fe (CrPt₃, FePt, FePt₃ and Fe₃Pt) lay about as far below.", "r²SCAN can give a metal moments that are too large, or that the real one lacks, and can choose the wrong order."], "structure": {"cell": {"a": 4.281, "b": 5.412, "c": 9.265}, "sites": [["Cr", "2a", 0, 0, 0], ["Cr", "2b", 0.5, 0, 0.3311], ["Co", "2a", 0, 0, 0.4985], ["Ir", "2b", 0.5, 0, 0.8321], ["Ir", "4d", 0, 0.2487, 0.2513], ["Ir", "4e", 0.5, 0.2467, 0.5783]], "relaxed_in": "r²SCAN", "before_relaxation": {"source": "a calculated one from the Open Quantum Materials Database", "space_group": "Amm2", "cell": {"a": 4.252, "b": 5.398, "c": 9.263}, "sites": [["Cr", "2a", 0, 0, 0], ["Cr", "2b", 0.5, 0, 0.3365], ["Co", "2a", 0, 0, 0.4965], ["Ir", "2b", 0.5, 0, 0.8347], ["Ir", "4d", 0, 0.2453, 0.2527], ["Ir", "4e", 0.5, 0.2467, 0.5778]]}}, "values": {"formation_energy_eV_per_atom": -0.162, "energy_above_hull_meV_per_atom": 56, "cohesive_energy_eV_per_atom": 6.08, "band_gap_eV": 0.0, "states_at_fermi_level_per_eV_per_atom": 0.76, "unenhanced_sommerfeld_coefficient_mJ_per_K2_per_mol_of_atoms": 1.8, "density_g_per_cm3": 17.39, "volume_Å3_per_atom": 13.42, "magnetic_order": "ferrimagnetic", "kind_of_order_is_decided_in_this_method": true, "net_moment_μB_per_formula_unit": 0.8, "formation_energy_with_spin_orbit_eV_per_atom": -0.166, "band_gap_with_spin_orbit_eV": 0.0, "states_at_fermi_level_with_spin_orbit_per_eV_per_atom": 0.76, "dimensions_of_bonding": 3, "is_polar": true, "nearest_neighbours_Å": {"Co–Ir": 2.63, "Cr–Ir": 2.63, "Ir–Ir": 2.64}, "neighbours": {"Cr1": "10 Ir at 2.64 to 2.69 Å and 2 Co at 2.71 Å [anticuboctahedron]", "Cr2": "10 Ir (4 at 2.63, 2 at 2.65 and 4 at 2.71 Å) and 2 Co at 2.64 Å [anticuboctahedron]", "Co": "8 Ir (4 at 2.63, 2 at 2.66 and 2 at 2.71 Å) and 4 Cr (2 at 2.64 and 2 at 2.71 Å) [anticuboctahedron]", "Ir1": "8 Ir (4 at 2.64, 2 at 2.66 and 2 at 2.70 Å) and 4 Cr (2 at 2.65 and 2 at 2.71 Å) [anticuboctahedron]", "Ir2": "4 Cr (2 at 2.63, 1 at 2.68 and 1 at 2.69 Å), 6 Ir at 2.64 to 2.72 Å and 2 Co at 2.66 and 2.71 Å [anticuboctahedron]", "Ir3": "2 Co at 2.63 Å, 4 Cr (2 at 2.64, 1 at 2.65 and 1 at 2.71 Å) and 6 Ir at 2.66 to 2.74 Å [anticuboctahedron]"}, "shortest_distances_of_other_pairs_Å": {"Cr–Cr": 3.74}, "lowest_mixture_of_other_formulas": [{"formula": "CrIr3", "space_group": "Pm-3m", "share_of_atoms": 0.75, "formation_energy_eV_per_atom": -0.249, "structure_is_from": "the Materials Project"}, {"formula": "CrIr", "space_group": "Pmma", "share_of_atoms": 0.125, "formation_energy_eV_per_atom": -0.249, "structure_is_by_analogy": true}, {"formula": "Co", "share_of_atoms": 0.125}], "energy_above_that_mixture_meV_per_atom": 56}, "run_times": {"relaxation_and_ground_state": ["The learned potential PET-OMat, first guess at the structure, which DFT may not use (8 atoms): 9 s on 4 vCPUs (AMD EPYC).", "r²SCAN single point (8 atoms, 96 k-points, spin-polarised): 3.0 min on 4 vCPUs (AMD EPYC).", "r²SCAN relaxation, 2 runs (8 atoms, 360 k-points, spin-polarised, 6 steps): 21 to 28 s each on 16 vCPUs (AMD EPYC).", "r²SCAN single point, 9 runs (8 atoms, light settings): from 18 s (420 k-points) to 37 s (480 k-points, spin-polarised) on 4 vCPUs (AMD EPYC), summing to 4.6 min.", "r²SCAN single point, 16 runs (spin-polarised): from 16 s (16 atoms, 210 k-points, light settings) to 44 s (16 atoms, 240 k-points, light settings) on 16 vCPUs (AMD EPYC), summing to 8.1 min.", "r²SCAN single point with band energies (8 atoms, 864 k-points, bands at 317 k-points, spin-polarised): 36 s on 16 vCPUs (AMD EPYC).", "r²SCAN single point with density of states (8 atoms, 216 k-points, 1,728-point k-mesh for the density of states, spin-polarised): 25 s on 16 vCPUs (AMD EPYC).", "r²SCAN+SOC single point with density of states (8 atoms, 216 k-points, 1,728-point k-mesh for the density of states): 73 s on 16 vCPUs (AMD EPYC).", "Together these used 3.5 vCPU-hours."]}}